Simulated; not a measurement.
{"step": "CNH2* → NH2* + C*", "face": "CsCl-type RuSi(110)", "about": "Part of a network of reactions for the thermal atomic layer deposition of RuSi on itself. The slab was cut from the crystal at rev-vdW-DF2's lattice (a = 2.931 Å), and is 6.3 Å thick, with its lowest 50% of atoms held and Ru and Si outermost. In rev-vdW-DF2 it had the lowest surface energy of 8 endings of 5 low-index faces that aren't polar, each in its smallest cell, at chemical potentials midway between those of the film's equilibria with its two neighbouring solids. In rev-vdW-DF2's tests of this slab with Cl, CO and an adatom, a finer k-mesh than the energies' moved an energy of adsorption by up to 0.03 eV (1.5%), a wider cell (where the site was the same) by 0.02 eV (1.1%), and more held layers by 0.04 eV (2.2%), where the percentages are of those energies' mean size. The film is taken to be this form of the crystal, though it may grow in another, or be amorphous.", "method": "Plane-wave PAW DFT in our DFT code. rev-vdW-DF2 made the structures and vibrations, from starts that learned potentials proposed, and r²SCAN+rVV10, optB88-vdW and RPBE are single points on those structures. optB88-vdW is close kin to rev-vdW-DF2, so their agreement shows little, and RPBE has no dispersion, so it binds large fragments too weakly. A star marks what is adsorbed. Each fragment is alone in its cell on a clean face, where a film that grows is crowded and rough. Energies are electronic, with no zero-point energy unless they say so. The slab is Ru32Si32, with its lowest 32 atoms held, in a cell of 0.97 nm² by 22.5 Å, with a dipole correction. Its k-mesh is 2×2 shifted for structures and 3×3 for energies, which are extrapolated from a Gaussian smearing of 0.2 eV. Each energy had a search for lower electronic states. rev-vdW-DF2's also tested for a magnet, and the other methods have spin only where it found one. Wavenumbers are with the slab held still, so by the reduced mass the stretch of a bond to one of its atoms is too low, by up to about half where that atom is much the lighter. Reactants and products are each at their lowest found, and apart, from runs that aren't among those timed here. Atoms count as bonded within 1.22 times the sum of their covalent radii plus 0.1 Å, and hollows of different stacking aren't told apart.", "search": "The learned potential PET-MAD began 18 scans and 40 guesses with the bonds half made, and refined the lowest, which it also tried at 24 other places. Another learned potential climbed from 32 copies of the lowest tops. DFT tried 3 of the lowest paths, and a lower one may exist. Moves between sites and conformers are taken to be faster than the step. One calculator jumped between all these structures, which is the likely cause of any warning on its trajectory's energy.", "known_errors": ["Against 15 barriers of small molecules on Ru, Rh, Ir and NiAl, derived from measurements (three are those of functionals that match molecular beams, one of them RPBE), the mean absolute error was 0.41 eV (46% of the mean size) in rev-vdW-DF2, 0.50 (55%) in r²SCAN+rVV10, 0.35 (39%) in optB88-vdW and 0.16 (18%) in RPBE. On average rev-vdW-DF2 put the 7 from the gas 0.56 eV (77%) too low, the 5 splittings on the surface 0.29 eV (31%) too low and the 3 recombinations 0.28 eV (22%) too high. In rev-vdW-DF2, 29 differences between them of over 0.2 eV (0.87 on average) were 58% off, and 86% had the right sign. So rev-vdW-DF2 missed our pass mark (0.2 eV and 25%, with differences under 50% off and 85% right in sign). RPBE met it. Trends between faces are barely tested. No measured case had a halogen, a precursor or a large ligand, or was on Mo or a silicide.", "A random 162 steps were searched again on PET-MAD alone, about three times as hard and from another seed. In rev-vdW-DF2 its top was over 0.1 eV lower (about 14% of a typical barrier) in 24, and that much higher in 11. Only 10 of the lower ones were converged saddles that lead to the products, and those were at most 0.5 eV lower.", "As a test of the program alone, VASP made r²SCAN+rVV10 single points on the same structures for 1099 steps of smaller fragments without spin. Its barriers differed from our DFT code's by a mean 0.004 eV (0.6% of their mean size), and by at most 0.03."], "outcome": "The top is a saddle that was converged on DFT's forces, with a negative curvature along its mode. DFT relaxations from its two sides gave the structures before and after it. Those could stop at 0.05 eV/Å, so either may be a shelf and no true minimum.", "top_above_the_reactants_eV": {"rev-vdW-DF2": 1.41, "r²SCAN+rVV10": 1.49, "optB88-vdW": 1.19, "RPBE": 1.34, "range": "0.30 eV, 22% of their mean size (0.30 eV without RPBE)"}, "reaction_energy_eV": {"rev-vdW-DF2": 0.41, "r²SCAN+rVV10": 0.35, "optB88-vdW": 0.3, "RPBE": 0.54, "range": "0.24 eV, 60% of their mean size (0.11 eV without RPBE)", "signs": "agree"}, "rates": {"about": "By transition-state theory, at kT/h over the highest in free energy of the top and the two sides, with no tunnelling, diffusion or count of equivalent paths. Where two fragments meet, a constant is per site, and is to be multiplied by both coverages. The adsorbate's atoms vibrate harmonically on a rigid slab, with imaginary modes and those under 50 cm⁻¹ raised to that, which understates the entropy of what is loosely bound.", "°C": [200, 300, 400], "forward": {"rev-vdW-DF2_zero_point_change_to_the_top_eV": -0.1, "rev-vdW-DF2_prefactor_over_the_top_at_300_°C_per_s": "1.4e+13", "log10_rate_constant_per_s": {"rev-vdW-DF2": [-0.9, 1.6, 3.4], "r²SCAN+rVV10": [-1.7, 0.9, 2.8], "optB88-vdW": [1.5, 3.6, 5.1], "RPBE": [-0.2, 2.2, 3.9], "range": [3.2, 2.7, 2.3], "range_without_RPBE": [3.2, 2.7, 2.3]}}, "backward": {"rev-vdW-DF2_zero_point_change_to_the_top_eV": -0.05, "rev-vdW-DF2_prefactor_over_the_top_at_300_°C_per_s": "1.3e+13", "log10_rate_constant_per_s": {"rev-vdW-DF2": [2.9, 4.8, 6.1], "r²SCAN+rVV10": [1.5, 3.6, 5.1], "optB88-vdW": [4.1, 5.7, 6.9], "RPBE": [5.1, 6.5, 7.5], "range": [3.6, 2.9, 2.4], "range_without_RPBE": [2.6, 2.1, 1.8]}}}, "in_rev-vdW-DF2": {"apart": {"CNH2*": "C to 2 Ru and 1 Si; N to 1 Ru", "C*": "C to 3 Ru and 2 Si", "NH2*": "N to 1 Ru and 1 Si"}, "along_the_path": {"before": {"eV_against_the_top_on_the_structures_mesh": -1.48, "parting_C1–N2_Å": 1.39, "bonded": "C to 2 Ru and 1 Si; N to 1 Ru"}, "top": {"eV_against_the_top_on_the_structures_mesh": 0.0, "parting_C1–N2_Å": 1.88, "bonded": "C to 2 Ru and 1 Si; N to 1 Si"}, "after": {"eV_against_the_top_on_the_structures_mesh": -1.31, "parting_C1–N2_Å": 2.89, "bonded": "C to 2 Ru and 1 Si; N to 1 Si"}}, "at_the_top": {"bonds_to_the_slab_Å": {"C1–Si(s)": [1.82], "C1–Ru(s)": [2.01, 2.01], "N2–Si(s)": [1.87]}, "own_bonds_Å": {"C1–N2": 1.88, "N2–H3": 1.02, "N2–H4": 1.02}, "bader_charge_e": -1.37, "bader_charges_e": {"C1": -0.94, "N2": -1.22, "H3": 0.39, "H4": 0.39}, "work_function_eV": {"clean": 5.14, "with_it": 4.42}, "d_band_centre_of_the_bonded_atoms_when_clean_eV": -1.33, "largest_move_of_a_slab_atom_Å": 1.25, "wavenumbers_cm-1": "319i 140 274 421 481 603 610 632 750 1472 3370 3494", "structure_Å": "C1 0.00 0.00 0.79; N2 -0.58 0.41 2.52; H3 -0.87 -0.42 3.04; H4 0.11 0.97 3.04; Si(s) -1.47 1.04 1.01; Ru(s) 1.71 0.55 -0.11; Ru(s) 0.06 -1.79 -0.11"}}, "notes_on_the_results": {"doubts": ["The top moves an atom of the slab by 1.25 Å, so it doesn't simply lie on the face as that was cut.", "The minimum just after the top lies 0.34 eV below the products apart, so the way back from there is that much higher."]}, "run_times": ["a search for a fragment's poses with the learned potential PET-MAD (68 atoms): 204 s on 16 vCPUs (Intel Xeon).", "a search for a step's saddles with the learned potential PET-MAD (68 atoms): 389 s on 16 vCPUs (AMD EPYC).", "rev-vdW-DF2 search for a saddle and its ends in our DFT code, with the learned potential PET-MAD choosing the steps, 2 runs (68 atoms): 578 to 832 s each on 16 vCPUs (AMD EPYC).", "rev-vdW-DF2 relaxation of a slab in our DFT code (64 atoms): 22 s on 16 vCPUs (AMD EPYC).", "rev-vdW-DF2 single point on a slab in our DFT code, with a search for lower electronic states, 3 runs (64 to 68 atoms): 13 to 195 s each on 16 vCPUs (AMD EPYC).", "r²SCAN+rVV10 single point on a slab in our DFT code, with a search for lower electronic states, 2 runs (64 to 68 atoms): 57 to 95 s each on 16 vCPUs (AMD EPYC).", "optB88-vdW single point on a slab in our DFT code, with a search for lower electronic states, 2 runs (64 to 68 atoms): 25 to 26 s each on 16 vCPUs (AMD EPYC).", "RPBE single point on a slab in our DFT code, with a search for lower electronic states, 2 runs (64 to 68 atoms): 15 to 21 s each on 16 vCPUs (AMD EPYC).", "searches for saddles and their ends with a learned potential, and not DFT (68 atoms): 11 s on one shared H100.", "rev-vdW-DF2 force constants of an adsorbate by finite differences in our DFT code (68 atoms): 322 s on 16 vCPUs (Intel Xeon)."]}